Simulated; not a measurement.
{"formula": "C6H4F2O", "space_group": "P2_12_12_1", "property": "relaxed structure and formation energy", "method": {"name": "r²SCAN+rVV10", "program": "dft", "known_error": "On molecular and organic crystals with hydrogen in our tests, none with a Hubbard U, it put 14 formation energies 0.1 eV per atom below their measured enthalpies, and made volumes 5% too small, on average. Its competing phases and elements may have used any of our builds. Put on one zero, their energies agreed within 0.13 meV per atom in nine of ten, but about one magnetic run in fifty ended in another state."}, "notes": ["The hull is built from a list of measured and predicted phases of these elements, in the same method. Most of those were relaxed by a learned potential and then loosely by DFT, which in a few left the potential's cell as it was.", "The formation energy leaves out zero-point energy, which matters with so much hydrogen.", "The cohesive energy is relative to free atoms, and not to free molecules.", "An organic compound can lie far above the hull and still keep, since its bonds change only over high barriers.", "The groups are judged by their atoms' distances, and leave out bonds to metals.", "A label such as C1 counts that element's sites, in the structure's order.", "The formation energy is relative to graphite, H₂ molecules, O₂ molecules and F₂ molecules.", "In a crystal of molecules, the gap in r²SCAN+rVV10 was typically 35 to 45% narrower than by G₀W₀ in our tests."], "structure": {"cell": {"a": 4.851, "b": 5.544, "c": 18.692}, "sites": [["C", "4a", 0.0962, 0.1443, 0.0698], ["C", "4a", 0.1046, 0.3311, 0.1188], ["C", "4a", 0.076, 0.8541, 0.3244], ["C", "4a", 0.1047, 0.4673, 0.4205], ["C", "4a", 0.2085, 0.5208, 0.8641], ["C", "4a", 0.2282, 0.3264, 0.8181], ["H", "4a", 0.0402, 0.766, 0.0045], ["H", "4a", 0.0676, 1.0043, 0.2875], ["H", "4a", 0.0545, 0.6589, 0.8561], ["H", "4a", 0.2407, 0.1383, 0.0257], ["O", "4a", 0.1279, 0.2775, 0.4663], ["F", "4a", 0.0474, 0.3126, 0.7638], ["F", "4a", 0.1991, 0.4991, 0.6104]], "relaxed_in": "r²SCAN+rVV10", "before_relaxation": {"source": "a measured one from the Crystallography Open Database", "space_group": "P2_12_12_1", "cell": {"a": 4.806, "b": 5.717, "c": 20.077}, "sites": [["C", "4a", 0.042, 0.1313, 0.068], ["C", "4a", 0.071, 0.2994, 0.1155], ["C", "4a", 0.087, 0.8097, 0.3277], ["C", "4a", 0.15, 0.4576, 0.4207], ["C", "4a", 0.1896, 0.5432, 0.8636], ["C", "4a", 0.225, 0.365, 0.8193], ["H", "4a", 0.0061, 0.7819, 0.0107], ["H", "4a", 0.0573, 0.9083, 0.2991], ["H", "4a", 0.078, 0.6408, 0.8564], ["H", "4a", 0.1602, 0.1185, 0.0201], ["O", "4a", 0.1915, 0.2787, 0.4654], ["F", "4a", 0.0683, 0.3646, 0.7632], ["F", "4a", 0.2389, 0.5286, 0.605]]}}, "values": {"formation_energy_eV_per_atom": -0.493, "energy_above_hull_meV_per_atom": 293, "cohesive_energy_eV_per_atom": 5.13, "band_gap_eV": 4.51, "gap_is_direct": false, "least_direct_gap_eV": 4.58, "density_g_per_cm3": 1.72, "volume_Å3_per_atom": 9.67, "magnetic_order": "none", "covalent_groups_of_non_metals_per_formula_unit": {"C6H4F2O": 1}, "dimensions_of_bonding": 0, "is_polar": false, "nearest_neighbours_Å": {"H–O": 0.98, "C–H": 1.08, "C–F": 1.34, "C–O": 1.36}, "neighbours": {"C1, C3 and C5": "1 H at 1.08 Å and 2 C at 1.38 to 1.39 Å (C–C–C 116 to 118°)", "C2 and C6": "1 F at 1.34 to 1.35 Å and 2 C at 1.38 Å", "C4": "1 O at 1.36 Å and 2 C at 1.39 Å", "H1": "1 O at 0.98 Å, facing 1 O at 1.78 Å (O–H···O 169°)", "H2, H3 and H4": "1 C at 1.08 Å", "O": "1 H at 0.98 Å and 1 C at 1.36 Å", "F1 and F2": "1 C at 1.34 to 1.35 Å"}, "lowest_mixture_of_other_formulas": [{"formula": "(H3O)(HF)F", "space_group": "P2_1/c", "share_of_atoms": 0.538, "formation_energy_eV_per_atom": -1.46, "structure_is_from": "the Materials Project"}, {"formula": "C", "share_of_atoms": 0.462}], "energy_above_that_mixture_meV_per_atom": 293}, "measured": ["The calculation began from the structure of COD 2009889 (Shibakami and Sekiya, Acta Crystallographica C, 1994, doi:10.1107/S0108270193012752).", "Measured: volume 10.61 Å³/atom (298 K, diffraction).", "Measured: volume 10.53 Å³/atom (200 K, diffraction)."], "notes_on_the_results": {"notes": ["DFT reaches this structure both by itself and after a learned potential has taken the relaxation's first steps. No distortion of lower symmetry was looked for, except any that an order of spins or orbitals brings, so the crystal may be unstable against one.", "Its volume ends 9% smaller and its cell's c ends 7% shorter than in the measured structure from which it began. The calculation leaves out thermal and zero-point expansion.", "The strongest bonds, judged by their lengths, form separate C₆H₄OF₂ groups, and the shortest contact between those is H–O at 1.78 Å. Between atoms other than H it is O–O at 2.75 Å.", "Another structure of this formula, a measured one (COD 8104914) in space group P2_12_12_1 too, made of separate C₆H₄OF₂ molecules whose atoms are bonded differently, lies 18 meV per atom above the crystal.", "No moments survive from a start with parallel spins.", "The band gap is indirect, from a point near k = (0.27, 0.3, 0) to the zone-boundary point k = (0, 0.5, 0). The least direct gap lies at the zone-boundary point k = (0, 0.5, 0). Here k is in the reciprocal axes of the conventional cell."]}, "run_times": {"relaxation_and_ground_state": ["The learned potential PET-MAD, first guess at the structure, which DFT may not use (52 atoms): 22 s on 4 vCPUs (Intel Xeon).", "r²SCAN+rVV10 single point, 2 runs (52 atoms, 16 k-points, spin-polarised): 22 to 38 s each on 16 vCPUs (Intel Xeon).", "r²SCAN+rVV10 relaxation, 5 runs (52 atoms): from 22 s (12 k-points, 10 steps) to 63 s (16 k-points, 18 steps) on 16 vCPUs (Intel Xeon), summing to 3.1 min.", "r²SCAN+rVV10 single point with band energies, 3 runs (52 atoms, 18 k-points): from 11 s (bands at 6 k-points) to 39 s (bands at 44 k-points) on 16 vCPUs (Intel Xeon), summing to 69 s.", "Together these used 86 vCPU-minutes."]}}